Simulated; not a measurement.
{"formula": "BaS2F10", "space_group": "C2/c", "property": "lattice thermal conductivity", "of": {"temperature_K": 300}, "method": {"name": "the phonons' Boltzmann equation by relaxation times, with three-phonon and isotope scattering, and wave-like tunnelling between branches, on forces from r²SCAN+rVV10", "program": "The DFT code and phono3py 4.13, with our own scripts for the force constants", "known_error": "In our tests near 300 K, some in PBEsol, crystals that were too anharmonic for this method or had imaginary modes came out at 0.3 to 4 times the measured value."}, "notes": ["The crystal is taken as perfectly ordered, and any mixing of its elements on one kind of site, as in a solid solution, would usually lower the conductivity, and greatly if their masses differ widely.", "An element's sites are numbered in the order in which the structure lists them.", "Wavevectors q are in the reciprocal axes of the conventional cell.", "The remaining notes are on the crystal's structure and ground state.", "The gap of a halide in r²SCAN+rVV10 is typically 25 to 35% too narrow, by our tests."], "caution": "Some of these results are doubtful; see the notes after them.", "structure": {"cell": {"a": 16.582, "b": 4.503, "c": 10.429, "beta": 108.05}, "sites": [["Ba", "4e", 0, 0.0813, 0.25], ["S", "8f", 0.1506, 0.4371, 0.5455], ["F", "8f", 0.064, 0.2698, 0.5421], ["F", "8f", 0.0707, 0.4088, 0.8663], ["F", "8f", 0.1154, 0.2915, 0.137], ["F", "8f", 0.1665, 0.1372, 0.4548], ["F", "8f", 0.1998, 0.2743, 0.6832]], "relaxed_in": "r²SCAN+rVV10", "starting_structure": "a guess, made by putting other elements into another crystal's structure, and relaxing or resizing it with learned potentials"}, "values": {"conductivity_W_per_m_K": null}, "ground_state": {"method": "r²SCAN+rVV10", "program": "dft", "energy_above_hull_meV_per_atom": 84, "magnetic_order": "none"}, "notes_on_the_results": {"notes": ["The conductivity isn't settled, since the fitted force constants give imaginary phonons, among them a long sound wave of 3i cm⁻¹ at q = (0, 1/9, 0) (in the Brillouin zone of C2/c), moving the atoms mostly along a, with 49% of its kinetic energy on F (11% on F5 and 10% on F3), 35% on Ba and 16% on S, which may be the fit's error or a real instability.", "With the imaginary modes simply left out, phono3py gives 0.77 W/(m K) at 300 K, as a mean over directions, with principal values from 0.52 to 1.0. That is by relaxation times and tunnelling, and without four-phonon scattering. It may be far off, and counts as no value. In our test in DFT, five real crystals with modes of up to 110i cm⁻¹ came out at 0.3 to 1.9 times their measured conductivities.", "In its harmonic spectrum, by frozen waves, a mode at Γ or on the zone's boundary is too soft, beside the calculation's noise, to be sure of its frequency or that it's real.", "The remaining notes are on the crystal's structure and ground state.", "The crystal's relaxation moved far from the starting structure."]}, "run_times": {"this_property": ["Drawing of randomly displaced supercells: 2 s on 4 vCPUs (AMD EPYC).", "r²SCAN+rVV10 single point, 74 runs: from 6 s (78 atoms, 3 k-points) to 51 s (130 atoms, 8 k-points) on 16 vCPUs (Intel Xeon), summing to 23 min.", "r²SCAN DFPT permittivity and Born charges with their ground state (26 atoms, 25 k-points, further k-points of its own for the field's response): 17 s on 16 vCPUs (Intel Xeon).", "phono3py, harmonic phonons, after a fit of force constants to given forces (26 atoms, 270 q-points): 4.2 min on 16 vCPUs (AMD EPYC).", "phono3py, phonon Boltzmann transport by relaxation times with three-phonon scattering, after a fit of force constants to given forces (26 atoms, 270 q-points): 8.2 min on 16 vCPUs (AMD EPYC).", "Together these used 9.6 vCPU-hours."]}}